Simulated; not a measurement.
{"formula": "Li2SrZrCl8", "space_group": "P-1", "property": "spin–orbit splittings at the band edges", "method": {"name": "r²SCAN with spin–orbit coupling", "program": "dft", "known_error": "In our tests on 11 semiconductors with no atom heavier than tellurium, r²SCAN's split-off energies were typically 5% under the measured ones (in Carrier and Wei, arXiv:cond-mat/0403409), while its gaps are usually too narrow, and its spin splittings have had only one test against measurement (Sakano et al., arXiv:1205.3005)."}, "notes": ["The bands, and so the gap, were made self-consistent with spin–orbit coupling, with no atom moved.", "The crystal has an inversion, which with time reversal keeps every level twofold, so no band's spins are split.", "Coordinates of k are in the reciprocal axes of the conventional cell.", "The remaining notes are on the crystal's structure and ground state.", "The gap of a halide in r²SCAN+rVV10 is typically 25 to 35% too narrow, by our tests."], "values": {"r²SCAN_gap_without_the_coupling_eV": 3.51, "r²SCAN_gap_with_the_coupling_eV": 3.5, "valence_top_at": "Γ", "conduction_bottom_at": "zone-boundary point k = (0, 0.5, 0)", "valence_spin_splitting_meV": 0, "valence_spin_splitting_coefficient_α_eV_Å": 0, "conduction_spin_splitting_meV": 0, "conduction_spin_splitting_coefficient_α_eV_Å": 0}, "structure": {"cell": {"a": 6.272, "b": 6.487, "c": 8.269, "alpha": 70.07, "beta": 89.78, "gamma": 80.09}, "sites": [["Li", "2i", 0.4662, 0.3487, 0.1839], ["Sr", "1a", 0, 0, 0], ["Zr", "1b", 0, 0, 0.5], ["Cl", "2i", 0.1294, 0.2225, 0.655], ["Cl", "2i", 0.0982, 0.2611, 0.2158], ["Cl", "2i", 0.3586, 0.7651, 0.5388], ["Cl", "2i", 0.4191, 0.7335, 0.0595]], "relaxed_in": "r²SCAN+rVV10", "starting_structure": "a calculated one from the Alexandria database"}, "ground_state": {"method": "r²SCAN+rVV10", "program": "dft", "energy_above_hull_meV_per_atom": 63, "magnetic_order": "none"}, "notes_on_the_results": {"notes": ["Without the coupling, neither edge is a threefold level that lies clear of the other bands, so no split-off energy is given."]}, "run_times": {"this_property": ["r²SCAN single point (12 atoms, 40 k-points): 14 s on 4 vCPUs (Intel Xeon).", "r²SCAN single point (12 atoms, 144 k-points): 11 s on 16 vCPUs (Intel Xeon).", "r²SCAN single point with band energies (12 atoms, 40 k-points, bands at 100 k-points): 14 s on 16 vCPUs (Intel Xeon).", "r²SCAN single point with band energies (12 atoms, 40 k-points, bands at 29 k-points): 22 s on 4 vCPUs (Intel Xeon).", "r²SCAN+SOC single point with band energies (12 atoms, 40 k-points, with a search for the band edges over many further k-points): 28 s on 16 vCPUs (Intel Xeon).", "Together these used 17 vCPU-minutes."]}}